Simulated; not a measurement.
{"formula": "TiCr2", "space_group": "P6_3/mmc", "property": "a calculation that gave no result", "of": "the elastic constants, and the bulk, shear and Young's moduli, in a hybrid", "method": {"name": "small strains in a hybrid, starting from the crystal as relaxed in B3LYP", "program": "dft", "in_general": "The crystal is strained slightly along each independent direction, in the hybrid that relaxed it and its own magnetic order. Each cell's atoms are relaxed on a coarse k-mesh, and r²SCAN's change of stress on a fine one corrects for that, except in a magnetic or correlated insulator, or where a strain nearly closes r²SCAN's gap. The moduli are Hill's means at 0 K. The DFT code relaxes the crystal and each strained cell's atoms, and gives the stresses. Our own scripts combine them and fit the constants."}, "notes": ["Its times may leave out other runs that it had begun."], "structure": {"cell": {"a": 4.908, "c": 7.805}, "sites": [["Ti", "4f", "1/3", "2/3", 0.0596], ["Cr", "2a", 0, 0, 0], ["Cr", "6h", 0.83, 0.66, 0.25]], "relaxed_in": "B3LYP", "starting_structure": "a measured one from the Crystallography Open Database"}, "notes_on_the_results": {"notes": ["The electrons did not reach self-consistency."]}, "run_times": {"this_calculation": ["r²SCAN relaxation in a fixed cell for the elastic constants, 9 runs (12 atoms, 1,152 k-points, spin-polarised): from 1.8 min to 22 min (both of those: 4 steps) on 16 vCPUs, summing to 54 min.", "r²SCAN relaxation in a fixed cell for the elastic constants, with its SCF unconverged, 2 runs (12 atoms, 1,152 k-points, spin-polarised): 3.9 to 8.6 min each on 16 vCPUs (Intel Xeon).", "B3LYP relaxation in a fixed cell for the elastic constants, 6 runs (12 atoms, 48 k-points, spin-polarised): from 4.4 min (6 steps) to 38 min (17 steps) on 16 vCPUs, summing to 86 min.", "r²SCAN single point for the elastic constants, 9 runs (12 atoms, 48 k-points, spin-polarised): 7 to 15 s each on 4 vCPUs (AMD EPYC), summing to 1.7 min.", "r²SCAN single point for the elastic constants, 2 runs (12 atoms, 1,152 k-points, spin-polarised): 1.7 to 2.4 min each on 16 vCPUs (Intel Xeon).", "r²SCAN single point for the elastic constants, with its SCF unconverged, 2 runs (12 atoms, 1,152 k-points, spin-polarised): 4.2 to 4.5 min each on 16 vCPUs.", "Together these used 44 vCPU-hours."]}}